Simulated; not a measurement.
{"formula": "GeS2", "space_group": "P4_2/nmc", "property": "point defect", "of": {"defect": "Ga on Ge's site"}, "method": {"name": "HSE06 supercell at one k-point, with the atoms held where r²SCAN+rVV10 left them after a search in PBEsol, and corrected for its size", "program": "VASP 6.6.1, with our DFT code for the band gap and the permittivities, and pydefect 0.10.1 for the correction", "known_error": "Only two deep acceptors' levels were checked, which were 0.06 and 0.13 eV deeper than measured; it binds localised holes less deeply than our study in r²SCAN, by up to 2 eV in the widest gaps."}, "notes": ["Charges from +1 to −1 were calculated, in a supercell of 48 atoms whose images lie 9.8 Å apart. There, at one mean-value k-point, away from Γ, VASP relaxed nine defect structures with PBEsol, and then, with r²SCAN+rVV10, the best at each charge that the defect held. A relaxation stops, often at its first step in the second functional, once it is predicted to gain under 4 meV more in the first or 8 meV in the second, and that gain is counted. One that runs out of steps may have up to 50 meV left. The size correction (after Kumagai and Oba) uses a static permittivity of 5.2 to 10.1 by axis.", "Each charge's spin was chosen at a k-point that splits degenerate levels, and in PBEsol unless another came close there, so a higher one may be the true one. Only the nearest neighbours are listed, so longer bonds may be left out.", "The remaining notes are on the crystal's structure and ground state.", "A real form can lie above another if it is made at high pressure or temperature. DFT can also misrank two forms, as r²SCAN puts rutile above anatase, and hcp Co above bcc.", "The gap in r²SCAN+rVV10 is typically 20 to 30% too narrow, by our tests."], "caution": "Some of these results are doubtful; see the notes after them.", "structure": {"origin_choice": 2, "cell": {"a": 3.476, "c": 11.006}, "sites": [["Ge", "2a", 0.75, 0.25, 0.75], ["S", "4d", 0.25, 0.25, 0.1221]], "relaxed_in": "r²SCAN+rVV10", "starting_structure": "a calculated one from the Materials Project"}, "values": {"host_band_gap_eV": 2.26, "stable_charges": [0, -1], "further_charges_may_be_stable": true, "transition_levels": [{"charges": "0/-1", "above_valence_band_eV": 0.56, "below_conduction_band_eV": 1.7}]}, "ground_state": {"method": "r²SCAN+rVV10", "program": "our DFT code", "energy_above_hull_meV_per_atom": 26, "magnetic_order": "none"}, "notes_on_the_results": {"notes": ["VASP then ran HSE06 on four of the defect's structures and on the perfect cell, with the atoms held. Those are the states that were stable in r²SCAN or might become so, and the hybrid hasn't tested any other charge. The valence-band top is the perfect cell's highest level, moved by r²SCAN's step from its k-point to the true top, and the gap of 2.3 eV is HSE06's by our DFT code.", "A carrier is widely spread in the hybrid. In so small a cell its exchange with itself and the size correction then make its level too deep, so that isn't settled.", "A charge of +1 isn't counted, since its last carriers are probably the band's own, which only so small a cell holds near the defect.", "As the Fermi level rises through the gap, the defect's charge seems to go from +1 to 0, then −1. (+1/0) isn't settled, and came out 0.01 eV above the valence-band top and 2.26 eV below the conduction-band bottom. (0/−1) lies 0.56 eV above the valence-band top and 1.70 eV below the conduction-band bottom.", "Counting from the valence-band top, the study from r²SCAN+rVV10's energies, in the same gap, has (0/−1) at 0.80 eV. That study's energy at a charge of 0 isn't plain r²SCAN's, whose self-interaction tends to spread a carrier. The trapped hole's energy is taken from its orbital, as calculated in the same structure without that carrier.", "At a charge of −1, it has 4 S at 2.29 Å, where Ge had 4 S at 2.24 Å. At a charge of 0, with one unpaired electron and 73% of the atoms' spin on three S, it has 4 S at 2.26 to 2.34 Å, where Ge had 4 S at 2.24 Å. At a charge of +1, with two unpaired electrons and 71% of the atoms' spin on eight S, it has 4 S at 2.27 to 2.31 Å, where Ge had 4 S at 2.24 Å.", "At a charge of +1 a carrier has a wide orbital, which in so small a cell gains up to 0.12 eV too much by exchange with itself, so it may be bound that much less. With self-interaction taken out, the study in r²SCAN traps a hole 0.80 eV from the valence-band top, at a charge of 0. Methods can differ by half an eV or more on such a carrier, even on one structure.", "No starting structure put a second hole into the first one's distortion, so a state with two may lie lower than any here, which would deepen its level or add one.", "The remaining notes are on the crystal's structure and ground state.", "The crystal lies 26 meV per atom above another structure of this formula, a measured one (COD 1528803) in space group I-42d, whose strongest bonds, judged by their lengths, form a three-dimensional network."]}, "run_times": {"this_property": ["Our DFT code, r²SCAN single point, 2 runs (6 atoms): 6 s (64 k-points) and 7 s (288 k-points) on 4 vCPUs (AMD EPYC).", "Our DFT code, r²SCAN single point with band energies, 2 runs (6 atoms, 64 k-points): 7 s (bands at 21 k-points) and 8 s (bands at 67 k-points) on 4 vCPUs (AMD EPYC).", "Our DFT code, HSE06 single point with band energies (6 atoms, 98 k-points, bands at 4 k-points): 30 s on 16 vCPUs (AMD EPYC).", "Our DFT code, r²SCAN single point with band energies (6 atoms, 144 k-points, bands at 4 k-points): 6 s on 4 vCPUs (AMD EPYC).", "Our DFT code, r²SCAN DFPT Γ-point phonons, permittivity and Born charges with their ground state (6 atoms, 128 k-points, 432-point k-mesh for the density and further k-points of its own for the field's response): 29 s on 16 vCPUs (AMD EPYC).", "pydefect, finite-size charge corrections, 19 runs: 2 to 4 s each on 4 vCPUs (AMD EPYC), summing to 53 s.", "Its runs, timed or not, include those on the perfect crystal, and the semilocal search for the defect's structures."]}}